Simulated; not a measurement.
{"formula": "LaTaO4", "space_group": "I4_1/a", "property": "band gap", "method": {"name": "HSE06, without phonons or spin–orbit coupling, but for the values that name the coupling", "program": "dft"}, "notes": ["HSE06's band edges were sought on its k-mesh, at points where the ground state's bands lie at or near their edges, and where its own levels pointed to a narrower gap. So a place that symmetry doesn't fix is usually taken from those bands, and is only rough.", "The change that spin–orbit coupling makes to the gap is from HSE06 made self-consistent with it.", "Coordinates of k are in the reciprocal axes of the conventional cell."], "structure": {"origin_choice": 2, "cell": {"a": 5.408, "c": 11.606}, "sites": [["La", "4a", 0, 0.25, 0.125], ["Ta", "4b", 0, 0.25, 0.625], ["O", "16f", 0.1621, 0.0079, 0.7116]], "relaxed_in": "r²SCAN", "starting_structure": "a calculated one from the Alexandria database"}, "values": {"band_gap_eV": 6.38, "gap_type": "indirect", "valence_top_at": "near k = (0.02, 0.33, 1)", "conduction_bottom_at": "near k = (0.41, 0.49, 0)", "least_direct_gap_eV": 6.53, "least_direct_gap_at": "zone-boundary point k = (0, 0, 1)", "band_gap_with_spin_orbit_eV": 6.35, "least_direct_gap_with_spin_orbit_eV": 6.51}, "ground_state": {"method": "r²SCAN", "program": "dft", "energy_above_hull_meV_per_atom": 13, "band_gap_eV": 5.21, "band_gap_with_spin_orbit_eV": 5.17, "magnetic_order": "none"}, "notes_on_the_results": {"notes": ["The remaining notes are on the crystal's structure and ground state.", "The crystal lies 13 meV per atom above another structure of this formula, a measured one (COD 1528966) in space group P2_1/c."], "on_the_method": {"known_error": "In our tests on 35 oxides of early transition metals to which it gave over 4 eV, HSE06's gap was always wider than the measured one, mostly an edge of absorption, by 1.0 eV on average."}}, "run_times": {"this_property": ["HSE06 single point with band energies, 2 runs (12 atoms): 10 s (3×3×3 k-mesh, bands at 3 k-points) and 14 s (32 k-points, bands at 7 k-points) on 16 vCPUs (AMD EPYC).", "HSE06+SOC single point with band energies (12 atoms, 3×3×3 k-mesh, bands at 3 k-points): 56 s on 16 vCPUs (AMD EPYC).", "Together these used 21 vCPU-minutes."]}}